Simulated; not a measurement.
{"material": "amorphous Si₄₂B₂₉Ge₁₈Al₁₁ oxide", "family": "silicate glasses and oxynitrides", "design": {"base": "Si", "second": "B", "second_percent": 29, "third": "Ge", "third_percent": 18, "fourth": "Al", "fourth_percent": 11, "nitrogen": 0}, "nominal_atomic_percent": {"Al": 3.93, "B": 10.36, "Ge": 6.43, "O": 64.29, "Si": 15.0}, "method": "One cell of this glass, which learned potentials quenched from the melt and DFT then relaxed. One cell's values scatter about the glass's. Springs kept the hot anions from pairing. So fast a quench leaves more disorder than a real glass has, and the composition may really crystallise or unmix. VASP then calculated the cells in r²SCAN+rVV10 at one k-point, without spin. A cell counts as relaxed if no force is over 0.15 eV/Å. A learned potential proposes how the ions follow a strain or a field, and directions in which it slides are pinned. That can leave one cell's modulus a fifth too high. The moduli are Voigt's averages, an upper bound. Neighbours are counted within 1.32 times the cation's usual distance to its three nearest anions, and their means are over the cations. The mean bond length averages each kind of bond's median. The formation energy is from the elements' crystals and molecules, whose runs had their own cutoff and k-meshes, with no correction. The electrons' responses are plain r²SCAN's. The spectrum is of independent electrons on a finer mesh, with the empty bands raised by HSE06's shift. Tauc's line is fitted where α is 30,000 to 100,000 per cm, and no gap is given where it ends well below the cells' lowest transitions. The index is at 633 nm, from ε∞ in a finite field, with that spectrum's dispersion.", "check_against_measurements": {"summary": "Against measurements on dense films and bulk glasses of oxides and oxynitrides, this method's mean error, and its root-mean-square error in a change, were: density 1% low and 5% (45 cases); Young's modulus 18% low and 21% (29 cases); index 1% high and 3% (34 cases); dielectric constant κ 3% low and 37% (76 cases); Tauc gap 13% low and 23% (31 cases, and 1 with no value). Over amorphous materials of all sorts, they were 1% high and 2% for 50 bond lengths, and 1% high and 13% for 53 coordination numbers. No formation energy or thermal conductivity was compared.", "properties": {"density": {"bar": "met", "least_change_taken_as_resolved": "12%"}, "Young's modulus": {"bar": "missed, with an error in a change of 21% (23% among films), against a bar of 11% and 64% for predicting no change", "least_change_taken_as_resolved": "26%"}, "refractive index": {"bar": "missed, with an error in a change of 4.1% among films, against a bar of 3.5% and 19% for predicting no change", "least_change_taken_as_resolved": "7%"}, "dielectric constant κ": {"bar": "missed, with an error in a change of 37% (45% among films), against a bar of 15% and 90% for predicting no change", "least_change_taken_as_resolved": "57%"}, "Tauc gap": {"bar": "missed, with an error in a change of 23%, against a bar of 9% and 39% for predicting no change", "least_change_taken_as_resolved": "26%"}, "mean bond length": {"bar": "missed, with an error in a change of 2.7% among films, against a bar of 2% and 22% for predicting no change", "least_change_taken_as_resolved": "4%"}, "mean coordination number": {"bar": "missed, with an error in a change of 13% (15% among films), against a bar of 10% and 69% for predicting no change", "least_change_taken_as_resolved": "17%"}}}, "atoms_in_the_cell": {"Al": 4, "B": 10, "Ge": 6, "O": 63, "Si": 15}, "density_g_per_cm3": 2.279, "mean_coordination": 3.714, "mean_bond_length_angstrom": 1.597, "formation_energy_ev_per_atom": -2.63, "failures": ["It gave no elastic constants. They came out unstable, which this method's noise can cause."], "structure_from_the_learned_potential": {"cubic_cell_side_angstrom": 11.481, "positions_angstrom": {"Al": [[5.995, 5.332, 5.814], [7.841, 0.833, 7.956], [5.059, 3.164, 1.639], [0.028, 2.976, 8.736]], "B": [[1.187, 7.344, 5.563], [3.174, 5.253, 1.955], [10.966, 5.847, 4.508], [5.918, 7.874, 9.877], [2.137, 4.543, 8.526], [7.982, 8.563, 5.576], [2.899, 9.767, 8.02], [4.005, 7.523, 2.168], [3.256, 2.131, 8.094], [9.508, 2.298, 3.997]], "Ge": [[4.579, 5.515, 8.825], [6.163, 9.316, 4.646], [6.678, 4.278, 10.688], [7.519, 5.264, 2.015], [9.411, 5.283, 9.327], [10.503, 0.981, 6.26]], "O": [[9.822, 3.525, 9.387], [0.373, 8.41, 5.759], [4.678, 8.831, 5.393], [2.936, 3.421, 8.409], [2.3, 9.203, 9.147], [4.756, 6.198, 5.079], [8.212, 2.387, 4.495], [7.452, 2.759, 10.607], [6.933, 2.389, 7.725], [1.865, 5.571, 2.166], [4.339, 2.015, 7.22], [5.064, 4.429, 10.096], [5.97, 2.483, 2.955], [9.743, 5.917, 7.782], [5.006, 0.191, 9.983], [10.438, 6.148, 10.378], [11.357, 9.479, 8.115], [6.67, 11.074, 8.105], [9.809, 5.749, 5.199], [5.841, 10.27, 3.246], [5.266, 4.605, 7.395], [8.895, 0.6, 6.636], [7.176, 4.722, 3.638], [0.813, 4.515, 8.478], [7.478, 6.964, 1.862], [3.65, 4.02, 2.093], [0.694, 6.187, 5.04], [4.837, 11.079, 1.023], [4.653, 8.53, 1.53], [9.116, 8.091, 0.108], [4.923, 2.113, 0.319], [5.306, 7.088, 8.909], [0.767, 2.209, 10.094], [4.011, 6.298, 1.578], [7.507, 5.723, 6.434], [11.357, 6.932, 1.114], [10.882, 5.506, 3.202], [7.721, 5.339, 9.761], [0.767, 11.095, 10.004], [8.871, 4.618, 1.139], [2.525, 7.392, 5.848], [0.049, 8.597, 10.584], [5.909, 9.209, 9.792], [5.975, 3.467, 5.458], [11.391, 4.177, 1.096], [7.455, 9.834, 5.744], [8.914, 7.972, 6.353], [8.915, 1.031, 9.362], [9.765, 2.272, 0.198], [4.213, 10.072, 7.997], [10.531, 1.81, 4.696], [6.266, 4.48, 0.967], [2.761, 0.744, 11.249], [2.145, 10.039, 6.91], [2.642, 1.059, 8.638], [7.282, 7.888, 4.56], [11.355, 2.002, 7.353], [3.413, 7.722, 3.385], [11.388, 10.993, 5.881], [9.735, 2.734, 2.728], [7.025, 9.434, 1.053], [6.589, 7.314, 10.942], [2.865, 5.722, 8.704]], "Si": [[0.734, 9.569, 9.49], [8.968, 6.343, 6.432], [7.572, 7.99, 0.582], [1.709, 0.932, 10.027], [4.38, 0.674, 11.379], [6.87, 3.133, 4.068], [8.971, 2.297, 10.276], [0.559, 9.763, 6.659], [9.986, 3.41, 1.319], [10.6, 7.482, 11.278], [5.45, 10.527, 8.929], [5.635, 2.962, 7.07], [0.309, 5.56, 1.864], [3.842, 7.509, 4.935], [5.577, 9.847, 1.695]]}}, "structure_relaxed_by_dft": {"cubic_cell_side_angstrom": 11.489, "positions_angstrom": {"Al": [[5.989, 5.315, 5.818], [7.861, 0.841, 7.962], [5.061, 3.146, 1.653], [0.019, 2.991, 8.768]], "B": [[1.184, 7.363, 5.553], [3.185, 5.243, 1.963], [10.967, 5.851, 4.494], [5.934, 7.883, 9.876], [2.124, 4.553, 8.535], [7.988, 8.559, 5.587], [2.909, 9.788, 8.016], [4.027, 7.52, 2.184], [3.25, 2.134, 8.094], [9.523, 2.326, 4.008]], "Ge": [[4.589, 5.513, 8.835], [6.159, 9.323, 4.666], [6.666, 4.258, 10.703], [7.515, 5.266, 2.017], [9.388, 5.277, 9.328], [10.524, 1.011, 6.269]], "O": [[9.821, 3.52, 9.413], [0.383, 8.448, 5.732], [4.688, 8.821, 5.432], [2.913, 3.426, 8.374], [2.302, 9.228, 9.144], [4.753, 6.19, 5.093], [8.227, 2.41, 4.507], [7.449, 2.74, 10.619], [6.962, 2.398, 7.742], [1.871, 5.566, 2.143], [4.358, 2.011, 7.248], [5.047, 4.411, 10.108], [5.976, 2.467, 2.966], [9.736, 5.868, 7.767], [5.016, 0.193, 9.986], [10.411, 6.159, 10.368], [11.376, 9.497, 8.099], [6.684, 11.099, 8.104], [9.808, 5.728, 5.181], [5.831, 10.268, 3.262], [5.281, 4.599, 7.408], [8.914, 0.62, 6.635], [7.157, 4.724, 3.643], [0.796, 4.533, 8.518], [7.474, 6.968, 1.866], [3.66, 4.006, 2.112], [0.676, 6.213, 5.037], [4.834, 11.078, 1.02], [4.671, 8.529, 1.542], [9.124, 8.099, 0.116], [4.933, 2.109, 0.32], [5.318, 7.086, 8.914], [0.762, 2.211, 10.116], [4.032, 6.29, 1.605], [7.502, 5.714, 6.423], [11.376, 6.932, 1.084], [10.897, 5.522, 3.182], [7.697, 5.326, 9.764], [0.758, 11.103, 10.008], [8.867, 4.625, 1.128], [2.521, 7.397, 5.854], [0.041, 8.598, 10.567], [5.924, 9.221, 9.782], [5.985, 3.456, 5.472], [11.391, 4.184, 1.076], [7.463, 9.839, 5.761], [8.92, 7.953, 6.356], [8.926, 1.021, 9.373], [9.758, 2.268, 0.21], [4.224, 10.095, 7.997], [10.555, 1.852, 4.71], [6.262, 4.464, 0.98], [2.769, 0.74, 11.246], [2.156, 10.054, 6.901], [2.631, 1.062, 8.645], [7.279, 7.895, 4.561], [11.368, 2.024, 7.376], [3.434, 7.725, 3.402], [11.414, 11.037, 5.884], [9.739, 2.765, 2.736], [7.033, 9.446, 1.067], [6.606, 7.33, 10.947], [2.871, 5.723, 8.721]], "Si": [[0.731, 9.578, 9.486], [8.97, 6.319, 6.418], [7.58, 8.002, 0.59], [1.704, 0.93, 10.035], [4.389, 0.67, 11.384], [6.873, 3.131, 4.076], [8.972, 2.285, 10.293], [0.567, 9.789, 6.643], [9.99, 3.42, 1.317], [10.6, 7.488, 11.271], [5.466, 10.541, 8.929], [5.654, 2.955, 7.086], [0.315, 5.565, 1.843], [3.846, 7.507, 4.954], [5.581, 9.855, 1.704]]}}, "run_times": ["melt and quench on the learned potential PET-MAD-S 1.6 (with VASP's single points, to correct its pressure), 6 runs (98 to 101 atoms): 7,236 to 15,382 s each on 4 vCPUs (AMD EPYC).", "r²SCAN+rVV10 relaxation in VASP, 6 runs (98 to 101 atoms): 413 to 1,381 s each on 16 vCPUs (AMD EPYC, Intel Xeon).", "r²SCAN response to a field in VASP, 4 runs (98 to 101 atoms): 1,311 to 2,363 s each on 16 vCPUs (AMD EPYC, Intel Xeon).", "r²SCAN response to a field in VASP (again, by damped steps, as the Born charges had missed their sum rule), 2 runs (98 to 101 atoms): 1,867 to 2,496 s each on 16 vCPUs (AMD EPYC).", "r²SCAN+rVV10 force constants in VASP, 4 runs (98 to 101 atoms): 984 to 1,288 s each on 16 vCPUs (AMD EPYC, Intel Xeon).", "r²SCAN+rVV10 elastic constants in VASP, 5 runs (98 to 101 atoms): 1,724 to 2,266 s each on 16 vCPUs (AMD EPYC, Intel Xeon).", "HSE06 levels in VASP, 4 runs (98 to 101 atoms): 185 to 230 s each on 16 vCPUs (AMD EPYC, Intel Xeon).", "r²SCAN optical spectrum in VASP, 4 runs (98 to 101 atoms): 354 to 863 s each on 16 vCPUs (AMD EPYC, Intel Xeon).", "r²SCAN+rVV10 elastic constants in VASP, with no result: 2,443 s on 16 vCPUs (Intel Xeon)."]}